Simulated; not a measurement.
{"formula": "Sr2CrMoO6", "space_group": "C2/m", "property": "a calculation that gave no result", "of": {"calculation": "magnetocrystalline anisotropy", "settings": {"functional": "r2SCAN", "self-consistent": false}}, "method": {"name": "magnetocrystalline anisotropy, for the crystal as relaxed in r²SCAN+U (U = 1 eV on Cr and 2.7 eV on Mo)", "program": "dft"}, "notes": ["The remaining notes are on the crystal's structure and ground state.", "The gap in r²SCAN+U may be too narrow, but a U on Mo or W can also open a gap in a crystal that is really a metal.", "r²SCAN+U can choose the wrong magnetic order, or give one to a crystal that really has none.", "With a U, an order of the d orbitals can distort a crystal far more than it really does."], "structure": {"cell": {"a": 9.513, "b": 5.594, "c": 5.609, "beta": 126.12}, "sites": [["Sr", "4i", 0.2502, 0, 0.7525], ["Cr", "2a", 0, 0, 0], ["Mo", "2d", 0, 0.5, 0.5], ["O", "4i", 0.2542, 0, 0.289], ["O", "8j", 0.0187, 0.2486, 0.7704]], "relaxed_in": "r²SCAN+U (U = 1 eV on Cr and 2.7 eV on Mo)", "starting_structure": "a calculated one from the Open Quantum Materials Database"}, "ground_state": {"method": "r²SCAN+U", "program": "dft", "energy_above_hull_meV_per_atom": 0, "magnetic_order": "antiferromagnetic"}, "notes_on_the_results": {"notes": ["The anisotropy is not settled, since the spins' response to spin–orbit coupling comes out unstable. An unstable response may be the method's fault, or the calculated collinear order may be no minimum.", "The remaining notes are on the crystal's structure and ground state.", "The crystal's relaxation began in space group Fm-3m with 10 atoms in the primitive cell, and didn't keep that symmetry."]}, "run_times": {"this_calculation": ["r²SCAN single point with force-theorem magnetic anisotropy, stopped by an error, 3 runs (20 atoms, 64 k-points, spin-polarised): 22 to 95 s each on 16 vCPUs, summing to 2.4 min."]}}